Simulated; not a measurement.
{"formula": "AmTa4O11", "space_group": "P6_322", "property": "relaxed structure and formation energy", "method": {"name": "r²SCAN", "program": "dft", "known_error": "On compounds of Pa to Cm in our tests, with or without rVV10, it missed over 50 measured formation enthalpies by 0.07 to 0.08 eV per atom and 147 volumes by 2.2% on average."}, "notes": ["DFT took every step of the relaxation. No distortion of lower symmetry was looked for, except any that an order of spins or orbitals brings, so the crystal may be unstable against one.", "The values with spin–orbit coupling rest on a further run, with no atom moved and the spins started along c. All the others leave it out. With Pa to Cm we haven't tested the coupling's effect on the formation energy against measurement, and it can differ much between functionals and between programs.", "The hull is built from a list of measured and predicted phases of these elements, in the same method. Most of those were relaxed by a learned potential and then loosely by DFT, which in a few left the potential's cell as it was.", "In our tests the cohesive energies of 22 transition metals missed by 0.4 eV per atom on average, and a compound carries its elements' errors in proportion.", "In our tests the cohesive energies of Th to Cm missed by up to 1 eV per atom.", "The density takes Am's mass number as 243.", "A label such as Ta1 counts that element's sites, in the structure's order.", "The formation energy is relative to distorted double hcp Am (antiferromagnetic in r²SCAN, unlike the real metal), bcc Ta and O₂ molecules.", "Our list of phases has no other structure of this formula, so none was compared.", "Nearly all the compounds of Am from which the hull is built are copies of like elements' compounds, so a missing competing phase is likelier than usual.", "A partly filled 5f shell has several states in r²SCAN, and a calculation can end in one that is up to 0.1 eV per atom above the lowest, with another gap and another ranking of the magnetic orders. In our tests against measurement, r²SCAN bound trivalent americium too weakly, by about 0.8 eV for each Am atom, and tetravalent by 0.4. So it can make americium divalent where it really isn't.", "The moments on americium are the spins alone, without the orbital moment. In trivalent americium, the usual kind, the orbital moment cancels the spin, so americium may really have no moment.", "Americium has no stable isotope, so this crystal is radioactive.", "Without a U, r²SCAN can turn an insulating oxide or halide with moments into a metal.", "r²SCAN can give a metal moments that are too large, or that the real one lacks, and can choose the wrong order."], "caution": "Some of these results are doubtful; see the notes after them.", "values": {"formation_energy_eV_per_atom": -3.165, "energy_above_hull_meV_per_atom": 0, "cohesive_energy_eV_per_atom": 7.25, "band_gap_eV": 0.0, "states_at_fermi_level_per_eV_per_atom": 0.36, "unenhanced_sommerfeld_coefficient_mJ_per_K2_per_mol_of_atoms": 0.85, "density_g_per_cm3": 9.03, "volume_Å3_per_atom": 13.13, "magnetic_order": "ferromagnetic", "kind_of_order_is_decided_in_this_method": false, "net_moment_μB_per_formula_unit": 6.99, "formation_energy_with_spin_orbit_eV_per_atom": -3.157, "band_gap_with_spin_orbit_eV": 0.0, "states_at_fermi_level_with_spin_orbit_per_eV_per_atom": 0.4, "dimensions_of_bonding": 3, "is_polar": false, "nearest_neighbours_Å": {"Ta–O": 1.97, "Am–O": 2.5}, "neighbours": {"Am": "8 O (6 at 2.50 and 2 at 2.68 Å)", "Ta1": "6 O at 1.99 Å [TaO₆ octahedron, angles 83 to 101°]", "Ta2": "7 O (6 at 1.97 to 2.06 and 1 at 2.50 Å) [TaO₇ pentagonal bipyramid]", "O1": "3 Ta at 2.06 Å and 1 Am at 2.68 Å", "O2": "3 Ta (2 at 1.98 and 1 at 2.50 Å, the nearest two 156° apart)", "O3": "2 Ta at 1.97 and 1.99 Å (138° apart) and 1 Am at 2.50 Å"}, "shortest_distances_of_other_pairs_Å": {"Ta–Ta": 3.49, "Am–Ta": 3.61}, "lowest_mixture_of_other_formulas": [{"formula": "AmTa7O19", "space_group": "P-6c2", "share_of_atoms": 0.625, "formation_energy_eV_per_atom": -3.154, "structure_is_by_analogy": true}, {"formula": "AmTa2O6", "space_group": "Pnma", "share_of_atoms": 0.354, "formation_energy_eV_per_atom": -3.206, "structure_is_by_analogy": true}, {"formula": "Ta4O5", "space_group": "P4_2/nmc", "share_of_atoms": 0.021, "formation_energy_eV_per_atom": -2.428, "structure_is_by_analogy": true}], "energy_above_that_mixture_meV_per_atom": -8}, "structure": {"cell": {"a": 6.258, "c": 12.389}, "sites": [["Am", "2c", "1/3", "2/3", 0.25], ["Ta", "2d", "1/3", "2/3", 0.75], ["Ta", "6g", 0.6436, 0, 0], ["O", "4f", "1/3", "2/3", 0.0336], ["O", "6g", 0.2447, 0, 0], ["O", "12i", 0.0592, 0.4344, 0.6548]], "relaxed_in": "r²SCAN", "before_relaxation": {"source": "a guess, made by putting other elements into another crystal's structure, with its cell estimated from like compounds, by learned potentials and a fit to DFT's volumes", "space_group": "P6_322", "cell": {"a": 6.262, "c": 12.362}, "sites": [["Am", "2c", "1/3", "2/3", 0.25], ["Ta", "2d", "1/3", "2/3", 0.75], ["Ta", "6g", 0.6434, 0, 0], ["O", "4f", "1/3", "2/3", 0.0345], ["O", "6g", 0.2454, 0, 0], ["O", "12i", 0.0586, 0.4339, 0.6552]]}}, "notes_on_the_results": {"notes": ["The states at the Fermi level are averaged over about 0.1 eV. Its bands overlap so little that this average may be what gives it most of them, so they and the Sommerfeld coefficient are only rough.", "Through its 8 O, Am shares edges with 9 Ta. Through its 6 O, Ta1 shares edges with 3 Am, and corners with 6 Ta (Ta–O–Ta 138°). Through its 7 O, Ta2 shares edges with 2 Am and 4 Ta, and corners with 4 Ta.", "The relaxed crystal is itself among the listed phases, one built by analogy with a form of SrTa₄O₁₁.", "The magnetic order is undecided, since the lowest states are too close to rank with confidence.", "Any gap is under 0.05 eV, as the valence and conduction bands touch or nearly do. They are at most 0.02 eV apart. r²SCAN puts the filled 5f levels of americium too high and the empty ones too low, which can close a gap, and then makes its magnetic order unreliable."]}, "run_times": {"relaxation_and_ground_state": ["r²SCAN single point (32 atoms, 32 k-points, spin-polarised): 1.8 min on 4 vCPUs (Intel Xeon).", "r²SCAN single point, 19 runs (spin-polarised): from 18 s (32 atoms, 75 k-points, light settings) to 7.9 min (64 atoms, 54 k-points, light settings) on 16 vCPUs, summing to 39 min.", "r²SCAN relaxation, 3 runs (32 atoms, spin-polarised): from 5.6 min (108 k-points, 6 steps) to 25 min (108 k-points, 17 steps) on 16 vCPUs (Intel Xeon), summing to 36 min.", "r²SCAN single point with band energies, 2 runs (32 atoms, 256 k-points, spin-polarised): 74 s (bands at 21 k-points) and 4.3 min (bands at 86 k-points) on 16 vCPUs.", "r²SCAN single point with density of states (32 atoms, 75 k-points, 600-point k-mesh for the density of states, spin-polarised): 2.8 min on 16 vCPUs (Intel Xeon).", "r²SCAN+SOC single point with density of states (32 atoms, 75 k-points, 600-point k-mesh for the density of states): 32 min on 16 vCPUs (Intel Xeon).", "Together these used 31 vCPU-hours."]}}